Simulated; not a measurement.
{"formula": "Si3N4", "space_group": "Fd-3m", "property": "sound speeds, the Debye temperature, and rough estimates of the thermal conductivity", "method": {"name": "Christoffel's equation for sound, starting from the crystal as relaxed in BLYP", "program": "dft", "run_in": "BLYP", "by_quantity": ["Debye temperature, longitudinal speed of sound, transverse speed of sound: BLYP, from the elastic constants"], "in_general": "The elastic constants, from strained cells in the ground state's own method, give the speeds and the Debye temperature. Cahill's model gives the conductivity of a glass, and Slack's formula a rough one for the crystal, with no scattering calculated and the anharmonicity guessed from Poisson's ratio. In our test on 51 measured crystals, with r²SCAN's elastic constants, Slack's was typically off by a factor of 2.6, either way. The ground state's own program gives the stresses. Our own scripts fit the elastic constants to them, and apply the published formulas."}, "structure": {"origin_choice": 2, "cell": {"a": 7.841}, "sites": [["Si", "8a", 0.125, 0.125, 0.125], ["Si", "16d", 0.5, 0.5, 0.5], ["N", "32e", 0.2576, 0.2576, 0.2576]], "relaxed_in": "BLYP", "starting_structure": "a calculated one from the Open Quantum Materials Database"}, "values": {"longitudinal_sound_speed_of_a_polycrystal_in_km/s": 12.44, "shear_sound_speed_of_a_polycrystal_in_km/s": 7.94, "Debye_mean_of_the_sound_speeds_in_km/s": 8.62, "highest_sound_speed_in_any_direction_in_km/s": 13.51, "lowest_sound_speed_in_any_direction_in_km/s": 6.41, "acoustic_impedance_of_a_polycrystal_in_MRayl": 48.1, "Debye_temperature_from_the_elastic_constants_in_K": 1252, "least_lattice_thermal_conductivity_at_300_K_by_Cahill's_model_in_W/(m_K)": 1.82, "lattice_thermal_conductivity_at_300_K_by_Slack's_formula_in_W/(m_K)": 120.2}, "notes_on_the_results": {"notes": ["Sound, from the elastic constants by the DFT code's BLYP: in a polycrystal 12.44 km/s lengthwise and 7.94 in shear, from a bulk modulus of 274 GPa, a shear modulus of 243 GPa and a density of 3.87 g/cm³. Its acoustic impedance is 48.1 MRayl.", "The three waves' speeds in km/s are 11.21, 9.15 and 9.15 along a. Over all directions they range from 6.41 to 13.51.", "Debye temperature: 1252 K, from a mean speed of 8.62 km/s, which is over the single crystal's directions and weights the slowest waves most.", "Cahill's model gives 1.82 W/(m K) at 300 K for the conductivity that its lattice would have as a glass, which is roughly the least that it could have.", "Slack's formula gives 120 W/(m K) at 300 K, for 14 atoms in the primitive cell and a Grüneisen parameter of 1.14, which is only guessed from Poisson's ratio, 0.16. No scattering of phonons was calculated."]}, "run_times": {"this_calculation": ["BLYP relaxation in a fixed cell for the elastic constants, 2 runs (14 atoms, 6×6×6 k-mesh, 3 steps): 7 s each on 4 vCPUs (AMD EPYC)."]}}